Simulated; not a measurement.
{"material": "Cmcm ScSi(111) on P-6m2 MoP(10-11)", "family": "joints between two conductors", "design": {"substrate": "MoP", "film": "ScSi", "fit": 1}, "method": "One abrupt interface between two stoichiometric slabs in vacuum, at 0 K, with the film strained to the substrate. Indices are on the axes of each space group's standard setting. Each crystal was relaxed beforehand in r²SCAN+rVV10 in VASP. The learned potential PET-MAD ranked its faces and endings, and with D3 chose the arrangement, and but for magnetic metals and some other magnets set the film's thinning and inner displacements and each slab's far face, which DFT holds as they are. r²SCAN+rVV10 in our DFT code (PAW, 480 eV, dipole correction) relaxed up to 6 Å on each side of the interface, and the same atoms of each slab alone, for up to three pairs of endings. The values are those of the pair with the highest work of separation less the cost of its two cuts, which is the potential's less what the bare slabs gain in DFT.", "check_against_measurements": {"summary": "The works were compared with published values for 30 pairs. The 6 pairs of solid elements, whose values rest on estimated surface energies, were 0.27 J/m² off (root mean square), but the 24 of a metal on a carbide, nitride or boride, mostly measured as liquid drops and then raised by 28% (the median by which the solid metals' calculated surface energies exceed their liquids' measured surface tensions), were 1.3 J/m² too high on average, and their differences hardly beat predicting none (1.15 against 1.26 J/m²). The work functions of 41 faces, nearly all of elements, were 0.31 eV off, and 0.11 eV too low on average. Works between other compounds, and the distance, are unchecked. About a fifth of the library was added after this comparison: most of its magnets, ordered alloys and semimetals, every crystal of over 24 atoms, and those with Pr, Nd or a noble gas.", "properties": {"work of separation": {"bar": "missed, with an error in a change of 1.18 J/m², against a bar of 0.45 and 1.44 for predicting no change", "least_change_taken_as_resolved": "1.45 J/m²"}, "contact potential": {"bar": "missed, with an error in a change of 0.41 eV, against a bar of 0.30 and 0.82 for predicting no change", "least_change_taken_as_resolved": "0.45 eV"}}}, "warnings": ["Nothing tests how far the two crystals would react in time, or whether this interface could be grown. Other faces, endings or oxygen contents can give very different values."], "substrate": {"formula": "MoP", "space_group": "P-6m2", "lattice_lengths_A": [3.229, 3.229, 3.18], "face": "(10-11)", "cells_in_the_ending": 1, "outer_planes_before_relaxing": "Mo, P at 0.4 Å, Mo at 2.1 Å, P at 2.5 Å", "on_the_relaxed_bare_face": "each element's outermost atom lies at a depth of 0.0 Å for P and 0.0 Å for Mo", "bare_work_function_eV": 4.43}, "film": {"formula": "ScSi", "space_group": "Cmcm", "lattice_lengths_A": [3.986, 9.885, 3.663], "face": "(111)", "cells_in_the_ending": 1, "outer_planes_before_relaxing": "ScSi, ScSi at 0.8 Å, ScSi at 2.7 Å", "on_the_relaxed_bare_face": "each element's outermost atom lies at a depth of 0.0 Å for Si and 0.3 Å for Sc", "note": "The lattice lengths are the unstrained crystal's, and the bare levels the strained film's.", "bare_work_function_eV": 4.15}, "fit": "2 cells of ScSi(111) on 4 of MoP(10-11), with [11-2] along [1-210], in 54.7 Å² and 88 atoms; the film is strained by +0.3% and −1.7% in the plane and +0.2% along its normal", "values": {"work_of_separation_J_per_m2": 3.26, "shortest_distance_across_A": 2.37, "contact_potential_eV": -0.28}, "standard_errors": {}, "definitions": {"work_of_separation_J_per_m2": "The energy to part the interface into two relaxed slabs, with the film still strained.", "shortest_distance_across_A": "The shortest distance between an atom of the substrate and one of the film.", "contact_potential_eV": "The film's work function less the substrate's, on the bare faces that join."}, "search": ["the learned potential PET-MAD, with D3's dispersion, relaxed 32 placings, and has a work of separation of 3.41 J/m² for this one", "MoP ends, before relaxing and in one cell of its face, in Mo, P at 0.4 Å, Mo at 2.1 Å, P at 2.5 Å", "ScSi ends, before relaxing and in one cell of its face, in ScSi, ScSi at 0.8 Å, ScSi at 2.7 Å"], "other_endings": [], "bonding": "shortest distance across 2.37 Å (Si–Mo, the film's atom first); contacts within 1.17 times their covalent radii and 0.7 Å of both atoms' shortest: Si–Mo 9.1 per nm² at 2.37–2.74 Å, Sc–P 9.1 per nm² at 2.56–2.94 Å, Sc–Mo 9.1 per nm² at 2.97–3.25 Å", "structure": {"cell_A": [[-6.458, 0.0, 0.0], [0.0, -8.469, 0.0], [0.0, 0.0, 38.4]], "symbols": "P Mo P Mo P Mo P Mo P Mo P Mo P Mo P Mo P Mo P Mo P Mo P Mo P Mo P Mo P Mo P Mo P Mo P Mo P Mo P Mo P Mo P Mo P Mo P Mo Si Sc Sc Si Si Sc Sc Si Si Sc Sc Si Si Sc Sc Si Si Sc Sc Si Si Sc Sc Si Si Sc Sc Si Si Sc Sc Si Si Sc Sc Si Si Sc Sc Si", "substrate_atoms": 48, "positions_from_the_learned_potential_A": [[-1.62, -3.06, 7.21], [-1.62, -0.62, 7.72], [-3.23, -1.26, 9.35], [-1.62, -3.1, 9.71], [-3.23, -3.7, 11.45], [-3.23, -1.28, 11.8], [-1.61, -1.88, 13.56], [-3.24, -3.68, 13.88], [-3.23, -0.07, 15.58], [-1.61, -1.86, 15.99], [-3.17, -2.56, 17.88], [-4.77, -4.36, 18.07], [-0.0, -7.3, 7.21], [-0.0, -4.85, 7.72], [-1.62, -5.5, 9.35], [-0.0, -7.33, 9.71], [-1.62, -7.93, 11.45], [-1.62, -5.51, 11.8], [-6.46, -6.11, 13.54], [-1.6, -7.92, 13.88], [-1.61, -4.29, 15.57], [-6.44, -6.11, 15.98], [-1.63, -6.77, 17.71], [-3.25, -0.11, 17.95], [-4.85, -3.06, 7.21], [-4.85, -0.62, 7.72], [-0.0, -1.26, 9.35], [-4.85, -3.1, 9.71], [-0.0, -3.7, 11.45], [-0.0, -1.28, 11.8], [-4.85, -1.87, 13.57], [-6.45, -3.69, 13.88], [-6.45, -0.08, 15.66], [-4.84, -1.87, 16.02], [-0.01, -2.55, 17.86], [-1.57, -4.36, 17.9], [-3.23, -7.3, 7.21], [-3.23, -4.85, 7.72], [-4.85, -5.5, 9.35], [-3.23, -7.33, 9.71], [-4.85, -7.93, 11.45], [-4.84, -5.51, 11.8], [-3.23, -6.11, 13.54], [-4.85, -7.92, 13.89], [-4.84, -4.28, 15.65], [-3.25, -6.11, 15.96], [-4.88, -6.8, 17.84], [-0.08, -0.11, 18.09], [-2.12, -6.78, 31.19], [-3.3, -0.83, 30.87], [-0.06, -0.02, 30.37], [-4.36, -6.76, 30.34], [-4.22, -8.38, 28.5], [-2.12, -6.64, 28.37], [-5.3, -5.77, 27.81], [-6.46, -8.24, 27.64], [-3.02, -5.68, 25.94], [-4.18, -8.15, 25.78], [-0.87, -7.28, 25.21], [-5.27, -5.51, 25.06], [-5.07, -7.16, 23.35], [-3.0, -5.4, 23.16], [-2.93, -0.3, 22.78], [-0.82, -7.05, 22.5], [-4.02, -4.45, 20.67], [-5.08, -6.93, 20.5], [-5.03, -1.88, 19.99], [-3.0, -0.15, 20.31], [-5.35, -2.54, 31.19], [-0.07, -5.06, 30.87], [-3.29, -4.25, 30.37], [-1.13, -2.53, 30.34], [-0.99, -4.14, 28.5], [-5.35, -2.41, 28.37], [-2.08, -1.53, 27.81], [-3.23, -4.0, 27.64], [-6.25, -1.45, 25.94], [-0.95, -3.91, 25.78], [-4.1, -3.04, 25.21], [-2.04, -1.28, 25.06], [-1.85, -2.93, 23.3], [-6.19, -1.18, 23.2], [-6.2, -4.53, 22.62], [-4.1, -2.8, 22.44], [-0.65, -0.23, 20.74], [-1.89, -2.63, 20.41], [-1.92, -6.2, 20.16], [-6.4, -4.43, 19.93]], "relaxed_positions_A": [[-1.62, -3.06, 7.21], [-1.62, -0.62, 7.72], [-3.23, -1.26, 9.35], [-1.62, -3.1, 9.71], [-3.23, -3.7, 11.45], [-3.23, -1.28, 11.8], [-1.61, -1.85, 13.57], [-3.23, -3.66, 13.89], [-3.22, -0.01, 15.58], [-1.61, -1.81, 16.01], [-3.16, -2.49, 17.88], [-4.76, -4.28, 18.11], [-0.0, -7.3, 7.21], [-0.0, -4.85, 7.72], [-1.62, -5.5, 9.35], [-0.0, -7.33, 9.71], [-1.62, -7.93, 11.45], [-1.62, -5.51, 11.8], [-6.45, -6.08, 13.55], [-1.6, -7.89, 13.89], [-1.61, -4.24, 15.59], [-6.43, -6.06, 16.0], [-1.63, -6.71, 17.73], [-3.25, -0.06, 17.99], [-4.85, -3.06, 7.21], [-4.85, -0.62, 7.72], [-0.0, -1.26, 9.35], [-4.85, -3.1, 9.71], [-0.0, -3.7, 11.45], [-0.0, -1.28, 11.8], [-4.84, -1.85, 13.57], [-6.45, -3.66, 13.89], [-6.45, -0.01, 15.65], [-4.83, -1.82, 16.03], [0.01, -2.48, 17.84], [-1.56, -4.28, 17.93], [-3.23, -7.3, 7.21], [-3.23, -4.85, 7.72], [-4.85, -5.5, 9.35], [-3.23, -7.33, 9.71], [-4.85, -7.93, 11.45], [-4.84, -5.51, 11.8], [-3.23, -6.09, 13.55], [-4.85, -7.9, 13.89], [-4.83, -4.23, 15.65], [-3.24, -6.06, 15.99], [-4.87, -6.72, 17.84], [-0.05, -0.05, 18.09], [-2.17, -6.77, 31.25], [-3.34, -0.82, 30.94], [-0.1, -0.0, 30.43], [-4.41, -6.75, 30.41], [-4.26, -8.37, 28.57], [-2.17, -6.63, 28.44], [-5.35, -5.76, 27.88], [-6.5, -8.23, 27.71], [-3.06, -5.67, 26.0], [-4.23, -8.13, 25.85], [-0.92, -7.27, 25.28], [-5.31, -5.5, 25.12], [-5.12, -7.15, 23.4], [-3.07, -5.39, 23.21], [-2.98, -0.32, 22.82], [-0.88, -7.04, 22.55], [-4.04, -4.43, 20.73], [-5.16, -6.87, 20.54], [-5.06, -1.84, 20.03], [-3.06, -0.07, 20.34], [-5.4, -2.53, 31.25], [-0.11, -5.05, 30.94], [-3.33, -4.24, 30.43], [-1.18, -2.52, 30.41], [-1.03, -4.13, 28.57], [-5.39, -2.4, 28.44], [-2.12, -1.52, 27.88], [-3.27, -3.99, 27.71], [-6.29, -1.44, 26.0], [-1.0, -3.9, 25.85], [-4.15, -3.03, 25.28], [-2.08, -1.26, 25.12], [-1.9, -2.93, 23.36], [-6.27, -1.16, 23.24], [-6.24, -4.54, 22.68], [-4.15, -2.79, 22.49], [-0.7, -0.2, 20.76], [-1.97, -2.61, 20.44], [-1.95, -6.15, 20.2], [-6.42, -4.37, 20.0]], "largest_force_eV_per_A": 0.029}, "run_times": ["structure search with the learned potential PET-MAD and D3 (88 atoms): 104 s on 16 vCPUs (AMD EPYC).", "r²SCAN+rVV10 relaxation of a slab in our DFT code, 3 runs (40 to 88 atoms): 62 to 198 s each on 16 vCPUs (Intel Xeon).", "r²SCAN+rVV10 single point of a slab in our DFT code, 3 runs (40 to 88 atoms): 40 to 169 s each on 16 vCPUs (Intel Xeon)."]}